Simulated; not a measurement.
{"formula": "Cs3Pb2CdBr9", "space_group": "P-3m1", "property": "refractive index and optical absorption", "method": {"name": "r²SCAN with spin–orbit coupling, by independent particles, with the shift that would give HSE06's gap without the coupling, and without excitons, local fields or phonons", "program": "dft", "known_error": "In our tests it missed 15 measured gaps of compounds of Tl, Pb or Bi by 0.4 eV on average, mostly too low, and eight refractive indices were 4% too high."}, "notes": ["Each transition is smeared by 0.1 eV, which limits how well an onset is placed.", "In our tests on five halides of Tl or Pb, HSE06's gap with the coupling was 0.4 to 1.0 eV narrower than the measured one.", "The remaining notes are on the crystal's structure and ground state.", "Without spin–orbit coupling, the gap in r²SCAN+rVV10 of a halide of Tl or Pb is typically about 10% too narrow.", "With spin–orbit coupling a gap in r²SCAN+rVV10 is usually too narrow, so it needn't be nearer the real one than the gap without."], "structure": {"cell": {"a": 8.128, "c": 9.956}, "sites": [["Cs", "1a", 0, 0, 0], ["Cs", "2d", "1/3", "2/3", 0.3372], ["Pb", "2d", "1/3", "2/3", 0.8236], ["Cd", "1b", 0, 0, 0.5], ["Br", "3e", 0.5, 0, 0], ["Br", "6i", 0.1591, 0.8409, 0.6589]], "relaxed_in": "r²SCAN+rVV10", "starting_structure": "a calculated one from the Alexandria database"}, "values": {"refractive_index_at_long_wavelengths": 2.05, "electronic_permittivity": 4.22, "refractive_index_at_589_nm": 2.24, "refractive_index_at_589_nm_by_polarisation": {"across c": 2.23, "along c": 2.24}, "birefringence_at_long_wavelengths": 0.001, "birefringence_at_589_nm": 0.008, "abbe_number": null, "onset_of_direct_absorption_at_1_per_μm_eV": 2.7, "onset_above_band_gap_eV": 0.28, "onset_of_direct_absorption_at_10_per_μm_eV": 2.83, "direct_absorption_at_589_nm_per_μm": 0, "efficiency_of_an_ideal_solar_cell_0.5_μm_thick_by_direct_absorption_percent": 7.7}, "ground_state": {"method": "r²SCAN+rVV10", "program": "dft", "energy_above_hull_meV_per_atom": 27, "magnetic_order": "none"}, "notes_on_the_results": {"notes": ["Every transition is moved up by 0.34 eV, which without the coupling would make the least direct gap 3.13 eV, as in HSE06. The coupling narrows r²SCAN's least direct gap by 0.43 eV, to 2.36 eV, which the shift makes 2.70 eV. It narrows r²SCAN's band gap by 0.42 eV, and the same change turns the 2.84 eV in HSE06 into 2.42 eV.", "Up to 10 eV, the mean ε₂, smoothed by 0.1 eV, has peaks of 3.6 at 3.1 eV, 4.5 at 4.1 eV and 3.8 at 8.2 eV.", "The mean index rises by 0.2726 from 656 to 486 nm, for an Abbe number of 4.5, which doesn't count, since the crystal absorbs at or near those wavelengths.", "Sunlight (AM1.5G) offers 7.3 mA/cm² above the band gap of 2.42 eV, of which a film 500 nm thick on a mirror, with no reflection at its front, absorbs 4.0 by direct transitions. With only the radiative loss of a perfect absorber with that gap, a film's efficiency would be 7.7%.", "Without the coupling, by the same functional and shift, absorption would reach 1 per μm at 3.13 eV, which is 0.29 eV above its band gap of 2.84 eV; the index at 589 nm would be 2.13; the Abbe number would be 9.7; a film's efficiency would be 2.8%."]}, "run_times": {"this_property": ["r²SCAN single point, 2 runs (15 atoms): 12 s (18 k-points) and 25 s (100 k-points) on 4 vCPUs (Intel Xeon).", "r²SCAN single point with band energies, 3 runs (15 atoms, 18 k-points): from 16 s (bands at 57 k-points) to 22 s (bands at 48 k-points) on 16 vCPUs (Intel Xeon), summing to 55 s.", "HSE06 single point with band energies (15 atoms, 18 k-points, bands at 4 k-points): 47 s on 16 vCPUs (Intel Xeon).", "r²SCAN+SOC single point with band energies (15 atoms, 18 k-points, with a search for the band edges over many further k-points): 20 s on 16 vCPUs (Intel Xeon).", "r²SCAN+SOC single point with independent-particle optics (15 atoms, 36 k-points, 972-point k-mesh for the optics, 330 bands): 9.4 min on 16 vCPUs (Intel Xeon).", "r²SCAN single point with independent-particle optics (15 atoms, 36 k-points, 972-point k-mesh for the optics, 165 bands): 57 s on 16 vCPUs (Intel Xeon).", "r²SCAN single point with independent-particle optics (15 atoms, 36 k-points, 165 bands, k·p interpolation between the k-points): 2.0 min on 4 vCPUs (Intel Xeon).", "Together these used 3.5 vCPU-hours."]}}